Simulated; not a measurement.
{"formula": "Na2NiFeF7", "space_group": "Imma", "property": "Bader charges", "method": {"name": "r²SCAN+U (U = 2.4 eV on Ni and 2.5 eV on Fe), with Bader's analysis of the density", "program": "our DFT code", "known_error": "In our tests on over 100 crystals, our DFT code's and VASP's mean charges of an element differed by 0.01 e in the median, and by about 0.3 e at most, in perchlorates, where our DFT code's match a calculation with all the electrons."}, "notes": ["A Bader charge is not an oxidation state: in a salt it's usually smaller, and in an alloy it also counts how the atoms share the space.", "Our own script averages the atoms' charges, and gives any maximum of the density on a bond between two like atoms of a non-metal or metalloid to those atoms.", "The remaining notes are on the crystal's structure and ground state.", "In our tests on five chlorides and bromides, the gap in r²SCAN with a U was up to 1.5 eV too narrow. We have tested no fluoride, whose gap may be several eV too narrow.", "r²SCAN+U can choose the wrong magnetic order, or give one to a crystal that really has none."], "structure": {"cell": {"a": 7.198, "b": 10.289, "c": 7.44}, "sites": [["Na", "4a", 0, 0, 0], ["Na", "4c", 0.25, 0.25, 0.25], ["Ni", "4d", 0.25, 0.25, 0.75], ["Fe", "4b", 0, 0, 0.5], ["F", "4e", 0, 0.25, 0.8537], ["F", "8h", 0, 0.0918, 0.2688], ["F", "16j", 0.1998, 0.1161, 0.5638]], "relaxed_in": "r²SCAN+U (U = 2.4 eV on Ni and 2.5 eV on Fe)", "starting_structure": "a calculated one from the Materials Project"}, "values": {"mean_charges_e": {"Na": 0.92, "Ni": 1.51, "Fe": 2.14, "F": -0.78}, "mean_basin_volumes_Å3": {"Na": 9.0, "Ni": 8.5, "Fe": 7.3, "F": 14.9}}, "ground_state": {"method": "r²SCAN+U", "program": "our DFT code", "energy_above_hull_meV_per_atom": 2, "magnetic_order": "ferrimagnetic"}, "run_times": {"this_property": ["Our DFT code, r²SCAN+U single point with Bader charges (22 atoms, 144 k-points, spin-polarised): 33 s on 16 vCPUs (AMD EPYC)."]}}